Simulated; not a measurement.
{"formula": "YZrCo", "space_group": "P2_1/m", "property": "magnetic ground state among collinear orders", "method": {"name": "r²SCAN", "program": "dft", "known_error": "On metals of V to Ni other than oxides and halides in our tests, it told rightly whether a magnet has a net moment or is an antiferromagnet in 82 of 96, made strong magnets' net moments 14% too large on average, and gave moments to 13 of 22 that have no magnetic order. Its competing phases and elements may have used any of our builds. Put on one zero, their energies agreed within 0.13 meV per atom in nine of ten, but about one magnetic run in fifty ended in another state."}, "notes": ["The moments are spins alone, and a site's is that within a sphere whose radius is about 0.4 of its atom's shortest bond.", "r²SCAN puts the magnetic metals Cr, Fe and Co too low in energy beside many of their compounds, so one that has been made can seem unstable, most of all where that element is among its competing phases.", "Plain r²SCAN's moments in the antiferromagnetic metals that we tested were about right where the measured ones are large, but 1 to 2 μB too high where those are about 2 μB or less. Plain r²SCAN also gives moments, small or large, to many metals that have no magnetic order."], "caution": "Some of these results are doubtful; see the notes after them.", "structure": {"cell": {"a": 5.484, "b": 4.274, "c": 5.854, "beta": 104.42}, "sites": [["Y", "2e", 0.0763, 0.25, 0.2799], ["Zr", "2e", 0.4635, 0.25, 0.8099], ["Co", "2e", 0.6205, 0.25, 0.4276]], "relaxed_in": "r²SCAN", "starting_structure": "a calculated one from the Alexandria database"}, "values": {"magnetic_order": "antiferromagnetic", "kind_of_order_is_decided_in_this_method": true, "net_moment_μB_per_formula_unit": 0.0, "site_moments_μB": {"Y": [0.04, -0.04], "Zr": [0.16, -0.16], "Co": [0.93, -0.93]}, "list_of_orders": [{"order": "the ground state's order (spins opposed in none of the Co–Co pairs at 2.75 Å, all at 4.57 Å and none at 5.28 Å)", "energy_meV_per_magnetic_atom": -16.6}, {"order": "spins opposed in none of the Co–Co pairs at 2.75 Å, all at 4.57 Å and all at 5.28 Å", "energy_meV_per_magnetic_atom": -11.7}, {"order": "spins opposed in all of the Co–Co pairs at 2.75 Å, all at 4.57 Å and all at 5.28 Å", "energy_meV_per_magnetic_atom": -9.8}, {"order": "spins opposed in all of the Co–Co pairs at 2.75 Å, all at 4.57 Å and none at 5.28 Å (0.6 μB on Co)", "energy_meV_per_magnetic_atom": -1.5}, {"order": "parallel spins (0.7 μB on Co)", "energy_meV_per_magnetic_atom": 0}]}, "ground_state": {"method": "r²SCAN", "program": "dft", "energy_above_hull_meV_per_atom": 161}, "notes_on_the_results": {"notes": ["By their coarse meshes of k-points, the list's energies can be several meV off.", "Spins are parallel out to 4.27 Å, and opposed in all of the Co–Co pairs at 4.57 Å and in none at 5.30 Å. The spins form alternating (102) layers, 2.3 Å apart.", "This is the lowest state found from 13 collinear starts. The list's distances and energies, per Co, are from rougher runs with fewer k-points, on the structure relaxed from parallel spins. With the two compared states relaxed and with the full k-points, this state lies 19.8 meV per Co below parallel spins. The list leaves out further states, from +0.1 up."]}}